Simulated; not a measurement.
{"formula": "Rb2Mo3O10", "space_group": "C2/c", "property": "electric field gradients and quadrupole couplings", "method": {"name": "r²SCAN", "program": "dft", "known_error": "In our tests on 74 crystals, 83 quadrupole couplings of various elements lay typically 10% from the measured ones, and within 25% four times in five, though small ones can be far off."}, "notes": ["The gradients are for atoms at rest. Vzz is the tensor's principal value of largest size. A coupling is the size of eQVzz/h, for the isotope's tabulated quadrupole moment Q (Stone, IAEA, INDC(NDS)-0833, 2021). A site's number counts its element's sites in the structure's order.", "The remaining notes are on the crystal's structure and ground state.", "In a wide-gap oxide of Ti, V, Nb, Ta, Mo or W, the gap in r²SCAN is typically 0 to 15% below the measured edge of absorption, by our tests."], "caution": "Some of these results are doubtful; see the notes after them.", "structure": {"cell": {"a": 14.16, "b": 8.179, "c": 9.232, "beta": 97.91}, "sites": [["Rb", "8f", 0.1815, 0.0851, 0.1592], ["Mo", "4e", 0, 0.7874, 0.25], ["Mo", "8f", 0.1079, 0.4283, 0.5227], ["O", "8f", 0.0248, 0.4205, 0.9068], ["O", "8f", 0.0517, 0.0823, 0.883], ["O", "8f", 0.1193, 0.2754, 0.6814], ["O", "8f", 0.142, 0.3103, 0.3859], ["O", "8f", 0.2002, 0.4395, 0.0817]], "relaxed_in": "r²SCAN", "starting_structure": "a calculated one from the Materials Project"}, "values": {"sites": {"Rb": {"Vzz_1e21_V_per_m2": 2.97, "asymmetry": 0.81, "Vzz_axis": "along a", "isotope": "87Rb", "quadrupole_coupling_size_MHz": 9.59, "highest_NQR_line_MHz": 5.3}, "Mo1": {"Vzz_1e21_V_per_m2": -5.16, "asymmetry": 0.72, "isotope": "95Mo", "quadrupole_coupling_size_MHz": 2.75, "highest_NQR_line_MHz": 0.761}, "Mo2": {"Vzz_1e21_V_per_m2": 6.83, "asymmetry": 0.7, "isotope": "95Mo", "quadrupole_coupling_size_MHz": 3.63, "highest_NQR_line_MHz": 1.01}, "O1": {"Vzz_1e21_V_per_m2": -4.17, "asymmetry": 0.83, "isotope": "17O", "quadrupole_coupling_size_MHz": 2.58, "highest_NQR_line_MHz": 0.702}, "O2": {"Vzz_1e21_V_per_m2": 4.61, "asymmetry": 0.03, "isotope": "17O", "quadrupole_coupling_size_MHz": 2.86, "highest_NQR_line_MHz": 0.857}, "O3": {"Vzz_1e21_V_per_m2": 3.41, "asymmetry": 0.77, "isotope": "17O", "quadrupole_coupling_size_MHz": 2.11, "highest_NQR_line_MHz": 0.58}, "O4": {"Vzz_1e21_V_per_m2": -2.73, "asymmetry": 0.97, "isotope": "17O", "quadrupole_coupling_size_MHz": 1.69, "highest_NQR_line_MHz": 0.449}, "O5": {"Vzz_1e21_V_per_m2": -3.24, "asymmetry": 0.81, "isotope": "17O", "quadrupole_coupling_size_MHz": 2.0, "highest_NQR_line_MHz": 0.547}}}, "ground_state": {"method": "r²SCAN", "program": "dft", "energy_above_hull_meV_per_atom": 0, "magnetic_order": "none"}, "notes_on_the_results": {"notes": ["Where the asymmetry is near 1, Vzz's sign and axis say little."]}, "run_times": {"this_property": ["r²SCAN single point with electric field gradients (30 atoms, 72 k-points): 13 s on 16 vCPUs (AMD EPYC)."]}}